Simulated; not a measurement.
{"formula": "GaV4Se8", "space_group": "F-43m", "property": "relaxed structure and ground state", "method": {"name": "vdW-DF3-opt2", "program": "VASP 6.6.1", "in_general": "The crystal is relaxed with density functional theory in VASP, a plane-wave PAW code, using vdW-DF3-opt2, a nonlocal van der Waals functional, with spin. DFT starts from a learned potential's guess (PET-MAD or PET-OMat) where that lies near the starting structure, and from the starting structure too where the guess goes far. A few collinear magnetic orders are tried wherever a moment survives, and the relaxation keeps the starting symmetry unless such an order lowers it. All this is at 0 K, for perfectly ordered crystals, without zero-point energy, spin–orbit coupling or a Hubbard U. VASP gives the energies, forces and stresses, and our own optimiser moves the atoms and the cell, with the stress corrected for the finite cutoff.", "caveats": ["This functional's exchange is a GGA's, which makes a magnetic insulator's gap far too narrow, or closes it. In our test rev-vdW-DF2 gave NiCl₂ 1.0 eV, where HSE06 gave 4.2.", "The ground state's runs didn't search the filling of the open d or f shell, so a state of lower energy, perhaps with a gap, may have been missed."]}, "notes": ["This functional's exchange is a GGA's, which makes a magnetic insulator's gap far too narrow, or closes it. In our test rev-vdW-DF2 gave NiCl₂ 1.0 eV, where HSE06 gave 4.2."], "values": {"volume_Å3_per_atom": 20.04, "density_g_per_cm3": 5.77, "formation_energy_eV_per_atom": -0.746, "band_gap_eV": 0.0, "magnetic_order": "ferromagnetic", "net_spin_moment_μB_per_formula_unit": 5.0, "largest_atomic_spin_moment_μB": 1.15}, "structure": {"cell": {"a": 10.138}, "sites": [["Ga", "4a", 0, 0, 0], ["V", "16e", 0.3961, 0.3961, 0.3961], ["Se", "16e", 0.1379, 0.1379, 0.1379], ["Se", "16e", 0.6324, 0.6324, 0.6324]], "relaxed_in": "vdW-DF3-opt2", "starting_structure": "a measured one from the Crystallography Open Database", "before_relaxation": {"space_group": "F-43m", "cell": {"a": 10.135}, "sites": [["Ga", "4a", 0, 0, 0], ["V", "16e", 0.3966, 0.3966, 0.3966], ["Se", "16e", 0.1363, 0.1363, 0.1363], ["Se", "16e", 0.6322, 0.6322, 0.6322]]}}, "measured": ["Measured at an unlisted temperature: a = 10.135 Å (Haeuseler et al., International Journal of Inorganic Materials 3, 409, 2001; COD 1526225). The relaxed volume is 0.1% larger. In the measured cell, the relaxed fractional coordinates put every atom within 0.03 Å of its measured place."], "notes_on_the_results": {"notes": ["Relaxed GaV₄Se₈: space group F-43m, 13 atoms in the primitive cell, 20.04 Å³ per atom, 5.77 g/cm³", "Neighbours: Ga has 4 Se at 2.42 Å [GaSe₄ tetrahedron]. V has 6 Se (3 at 2.43 and 3 at 2.66 Å) and 3 V at 2.98 Å [VSe₆ octahedron, angles 74 to 103°]. Se1 has 1 Ga at 2.42 Å and 3 V at 2.66 Å. Se2 has 3 V at 2.43 Å.", "Formation energy: −0.746 eV per atom, from α-Ga (space group Cmce), bcc V (space group Im-3m) and trigonal Se (space group P3_121).", "Magnetism: ferromagnetic, with a net moment of 5.00 μB per formula unit (μ₀M = 0.224 T). The moments within atomic spheres, whose radii are about 0.4 of each atom's shortest bond and so grow with it, are V 1.15, Se1 −0.05, Se2 −0.06 μB.", "This is the lowest state found from six collinear starts. On the structure relaxed from parallel spins, rougher runs with fewer k-points give the states these energies in meV per V, by the share of V–V pairs that are opposed: parallel, 0; none at 2.98 Å, 2/3 at 4.19 Å and 2/3 at 6.24 Å, +12.6; 2/3 at 2.98 Å, none at 4.19 Å and 2/3 at 6.24 Å (0.7 μB on V), +49; 2/3 at 2.98 Å, 2/3 at 4.19 Å and 2/3 at 6.24 Å (0.7 μB on V), +49. With the full k-points, and relaxed only where that promised a gain, the best other state lies 12.2 meV per V higher. The list leaves out further states, from +50 up.", "The V ions lie on a symmetry axis with their d level partly filled, and no run started from a Jahn–Teller distortion that alternates from ion to ion. So vdW-DF3-opt2 could have missed a gap that needs such a distortion, or an order of the orbitals or charges.", "Band gap (vdW-DF3-opt2): none, as the valence and conduction bands overlap, by at least 0.12 eV. The density of states at the Fermi level, averaged over about 0.1 eV, is 0.14 per eV per atom. Its spin polarisation is 99%, in favour of the minority spin. It is a half-metal: the majority spin has a gap of 0.77 eV, with the Fermi level 0.21 eV above the gap's lower edge."]}, "run_times": {"this_calculation": ["VASP, vdW-DF3-opt2 single point, 10 runs (13 atoms): from 38 s (16 k-points, spin-polarised, light settings) to 3.8 min (6×6×6 k-mesh, spin-polarised) on 16 vCPUs, summing to 17 min.", "VASP, vdW-DF3-opt2 single point, 6 runs (26 atoms, spin-polarised): from 3.8 min (64 k-points, light settings) to 15 min (108 k-points) on 32 vCPUs, summing to 53 min.", "The learned potential PET-OMat, finite-difference Hessian to precondition DFT's relaxation, 4 runs: from 10 s (13 atoms) to 14 s (26 atoms) on 4 vCPUs (AMD EPYC), summing to 49 s.", "VASP, vdW-DF3-opt2 relaxation, 3 runs (13 atoms, 4 steps): from 4.2 min (5×5×5 k-mesh) to 5.8 min (4×4×4 k-mesh, spin-polarised) on 16 vCPUs (AMD EPYC), summing to 15 min.", "VASP, vdW-DF3-opt2 relaxation (26 atoms, 36 k-points, spin-polarised, 4 steps): 17 min on 32 vCPUs (AMD EPYC).", "VASP, vdW-DF3-opt2 single point with band energies, 2 runs (13 atoms, 6×6×6 k-mesh, spin-polarised): 5.9 min (bands at 36 k-points) and 9.3 min (bands at 80 k-points) on 16 vCPUs (AMD EPYC).", "Together these used 50 vCPU-hours."]}}